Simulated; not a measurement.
{"formula": "CsLiTl2Se2", "space_group": "Pmc2_1", "property": "relaxed structure and formation energy", "method": {"name": "r²SCAN+rVV10", "program": "our DFT code", "known_error": "On layered crystals in our tests, it missed measured formation enthalpies by 0.08 eV per atom and volumes by 1.9% on average. Its competing phases and elements may have used any of our builds. Put on one zero, their energies agreed within 0.13 meV per atom in nine of ten, but about one magnetic run in fifty ended in another state."}, "notes": ["A learned potential took the relaxation's first steps, and DFT finished it. No distortion of lower symmetry was looked for, except any that an order of spins or orbitals brings, so the crystal may be unstable against one.", "The values with spin–orbit coupling rest on a further run, with no atom moved. All the others leave it out. In our tests on six compounds, our DFT code and VASP differed by 0.01 eV per atom on average in the coupling's effect on the formation energy.", "The hull is built from a list of measured and predicted phases of these elements, in the same method. Most of those were relaxed by a learned potential and then loosely by DFT, which in a few left the potential's cell as it was.", "Without spin–orbit coupling, which lowers free atoms of Tl, Pb, Bi and Po, the cohesive energy is too high.", "A label such as Tl1 counts that element's sites, in the structure's order.", "The formation energy is relative to bcc Cs, bcc Li, hcp Tl and trigonal Se.", "Our list of phases has no other structure of this formula, so none was compared.", "The gap in r²SCAN+rVV10 is typically 20 to 30% too narrow, by our tests.", "With spin–orbit coupling a gap in r²SCAN+rVV10 is usually too narrow, so it needn't be nearer the real one than the gap without."], "values": {"formation_energy_eV_per_atom": -0.878, "energy_above_hull_meV_per_atom": 56, "cohesive_energy_eV_per_atom": 2.96, "band_gap_eV": 1.7, "gap_is_direct": true, "least_direct_gap_eV": 1.7, "density_g_per_cm3": 6.21, "volume_Å3_per_atom": 31.48, "magnetic_order": "none", "formation_energy_with_spin_orbit_eV_per_atom": -0.845, "band_gap_with_spin_orbit_eV": 1.58, "least_direct_gap_with_spin_orbit_eV": 1.59, "dimensions_of_bonding": 2, "is_polar": true, "nearest_neighbours_Å": {"Li–Se": 2.49, "Tl–Se": 3.02, "Cs–Se": 3.5}, "neighbours": {"Cs": "6 Se at 3.50 to 3.81 Å [CsSe₆ octahedron, angles 69 to 104°]", "Li": "3 Se (2 at 2.49 and 1 at 2.50 Å) and 3 Tl (2 at 3.19 and 1 at 3.32 Å) [LiSe₃ trigonal plane]", "Tl1": "3 Se (2 at 3.02 and 1 at 3.14 Å), 2 Li at 3.19 Å and 4 Tl (2 at 3.60 and 2 at 3.63 Å)", "Tl2": "3 Se (2 at 3.13 and 1 at 3.21 Å), 1 Li at 3.32 Å and 4 Tl (2 at 3.60 and 2 at 3.63 Å)", "Se1": "2 Li at 2.49 Å (126° apart), 3 Tl (2 at 3.13 and 1 at 3.14 Å) and 2 Cs at 3.50 and 3.81 Å", "Se2": "1 Li at 2.50 Å, 3 Tl (2 at 3.02 and 1 at 3.21 Å) and 4 Cs (2 at 3.55 and 2 at 3.71 Å)"}, "shortest_distances_of_other_pairs_Å": {"Cs–Li": 3.85, "Cs–Cs": 3.86}, "lowest_mixture_of_other_formulas": [{"formula": "CsTlSe", "space_group": "C2/m", "share_of_atoms": 0.5, "formation_energy_eV_per_atom": -0.945, "structure_is_from": "our own calculations"}, {"formula": "Li2Se", "space_group": "Fm-3m", "share_of_atoms": 0.25, "formation_energy_eV_per_atom": -1.42, "structure_is_from": "the Materials Project"}, {"formula": "Tl2Se", "space_group": "P3", "share_of_atoms": 0.25, "formation_energy_eV_per_atom": -0.424, "structure_is_by_analogy": true}], "energy_above_that_mixture_meV_per_atom": 56}, "structure": {"cell": {"a": 4.429, "b": 11.155, "c": 7.645}, "sites": [["Cs", "2a", 0, 0.025, 0], ["Li", "2b", 0.5, 0.2506, 0.4136], ["Tl", "2a", 0, 0.368, 0.6599], ["Tl", "2b", 0.5, 0.3904, 0.0305], ["Se", "2a", 0, 0.2785, 0.2703], ["Se", "2b", 0.5, 0.1907, 0.7291]], "relaxed_in": "r²SCAN+rVV10", "before_relaxation": {"source": "a calculated one from the Alexandria database", "space_group": "Pmc2_1", "cell": {"a": 4.482, "b": 11.463, "c": 7.923}, "sites": [["Cs", "2a", 0, 0.0276, 0], ["Li", "2b", 0.5, 0.2446, 0.4214], ["Tl", "2a", 0, 0.3624, 0.657], ["Tl", "2b", 0.5, 0.3786, 0.0449], ["Se", "2a", 0, 0.2697, 0.2791], ["Se", "2b", 0.5, 0.1893, 0.7303]]}}, "notes_on_the_results": {"notes": ["Through its 3 Se, Li shares edges with 3 Tl, and corners with 2 Li (Li–Se–Li 126°) and 3 Tl. Through its 3 Se, Tl1 shares edges with 2 Li, and corners with 6 Tl (Tl–Se–Tl 71 to 115°). Through its 3 Se, Tl2 shares an edge with 1 Li, and corners with 3 Li and 6 Tl (Tl–Se–Tl 71 to 115°). That count leaves out Cs.", "The strongest bonds, judged by their lengths, form layers, and the shortest contact between those is Tl–Tl at 3.63 Å.", "No moments survive from a start with parallel spins.", "The band gap is direct, at the zone-boundary point k = (0, 0.5, 0). Here k is in the reciprocal axes of the conventional cell."]}, "run_times": {"relaxation_and_ground_state": ["The learned potential PET-MAD, first guess at the structure, which DFT may not use (12 atoms): 16 s on 4 vCPUs (Intel Xeon).", "Our DFT code, r²SCAN+rVV10 single point, 2 runs (12 atoms): 19 s (24 k-points) and 49 s (30 k-points, spin-polarised) on 4 vCPUs (Intel Xeon).", "Our DFT code, r²SCAN+rVV10 relaxation, 2 runs (12 atoms): 14 s (120 k-points, 2 steps) and 28 s (30 k-points, 7 steps) on 16 vCPUs (Intel Xeon).", "Our DFT code, r²SCAN+rVV10 single point with band energies (12 atoms, 30 k-points, bands at 67 k-points): 23 s on 16 vCPUs (Intel Xeon).", "Our DFT code, r²SCAN+rVV10 single point with band energies, 2 runs (12 atoms, 30 k-points): 28 s (bands at 10 k-points) and 56 s (bands at 27 k-points) on 4 vCPUs (Intel Xeon).", "Our DFT code, r²SCAN+rVV10+SOC single point with band energies, 2 runs (12 atoms, 24 k-points): 19 s (with a search for the band edges over many further k-points) and 25 s (bands at 12 k-points) on 16 vCPUs (Intel Xeon).", "Together these used 40 vCPU-minutes."]}}